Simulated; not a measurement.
{"formula": "C28H18N4O8Zn2", "space_group": "P-1", "property": "orbital make-up of the electronic states", "method": {"name": "r²SCAN+rVV10, with Löwdin's projections of the states", "program": "our DFT code", "known_error": "In our tests on 61 crystals, our DFT code and VASP agreed within 0.05 eV on a centre and 1 point on a share nine times in ten, but another choice of orbitals often changes a share by 10 to 60% of itself, and typically moves a centre by 0.1 eV, or by 0.3 for an early metal's d and 0.7 for a metal's p."}, "notes": ["Our DFT code projects the states on free atoms' orbitals, made orthogonal by Löwdin's method, and our own script averages over energy, so counts and shares are approximate.", "A shell's centre is the mean energy of the middle 80% of its filled states, over all its element's atoms, and its marks are the means around their 10% and 90% points. Its count includes its share of the bonds, so a formally empty shell has one too.", "In our tests against measurement (in arXiv:1505.05245 and arXiv:2007.11150), r²SCAN put the d states of Zn and Cd 1.6 to 3.2 eV too high.", "Energies are from the valence-band top, and states are counted down to −12 eV, or −17 for Zn 3d. A shell may have gaps between its marks, so its centre is a mean and needn't be a level. Weight in a distant band can pull a mark far out, and the centre too.", "The shares of the highest filled and the lowest empty state are means over any states that are degenerate with them. Those within 0.3 eV can differ, since a flatter band nearby can outweigh that state.", "The rest of the states lies in shells that aren't named, such as most elements' outer s, or in no orbital, as between the atoms. Most metals' empty p shells aren't projected on, so their neighbours' counts and shares take in part of that weight.", "The remaining notes are on the crystal's structure and ground state.", "The gap in r²SCAN+rVV10 is typically 20 to 30% too narrow, by our tests."], "caution": "Some of these results are doubtful; see the notes after them.", "values": {"filled_shells": {"N 2p": {"electrons_per_atom": 3.5, "centre_eV": -5.23, "lower_mark_eV": -10.3, "upper_mark_eV": -1.5}, "H 1s": {"electrons_per_atom": 0.7, "centre_eV": -5.85, "lower_mark_eV": -9.6, "upper_mark_eV": -2.9}, "Zn 3d": {"electrons_per_atom": 9.9, "centre_eV": -4.29, "lower_mark_eV": -5.9, "upper_mark_eV": -2.4}, "C 2p": {"electrons_per_atom": 2.7, "centre_eV": -4.63, "lower_mark_eV": -9.5, "upper_mark_eV": -0.6}, "O 2p": {"electrons_per_atom": 4.8, "centre_eV": -2.96, "lower_mark_eV": -7.1, "upper_mark_eV": -0.4}}, "shares_within_0.3_eV_of_the_valence_band_top_percent": {"C 2p": 50, "O 2p": 45, "N 2p": 3, "Zn 3d": 1, "the rest": 2}, "shares_within_0.3_eV_of_the_conduction_band_bottom_percent": {"C 2p": 73, "O 2p": 21, "the rest": 5}, "shares_of_the_highest_filled_state_percent": {"C 2p": 54, "O 2p": 40, "N 2p": 4, "Zn 3d": 1, "the rest": 1}, "shares_of_the_lowest_empty_state_percent": {"C 2p": 73, "O 2p": 20, "the rest": 6}}, "structure": {"cell": {"a": 6.819, "b": 7.953, "c": 11.539, "alpha": 100.33, "beta": 96.25, "gamma": 97.45}, "sites": [["N", "2i", 0.1418, 0.394, 0.3458], ["N", "2i", 0.1293, 0.5855, 0.7683], ["H", "2i", 0.0732, 0.641, 0.3168], ["H", "2i", 0.0958, 0.1163, 0.33], ["H", "2i", 0.0717, 0.7348, 0.0709], ["H", "2i", 0.1356, 0.9965, 0.4838], ["H", "2i", 0.204, 0.6407, 0.5383], ["H", "2i", 0.244, 0.8571, 0.8132], ["H", "2i", 0.2852, 0.8494, 0.3144], ["H", "2i", 0.3345, -0.0061, 0.1056], ["H", "2i", 0.479, 0.2642, 0.3242], ["Zn", "2i", 0.342, 0.4881, 0.853], ["C", "2i", 0.0336, 0.5026, 0.2994], ["C", "2i", 0.0414, 0.2276, 0.3054], ["C", "2i", 0.0413, 0.8518, 0.0413], ["C", "2i", 0.1269, 0.7574, 0.7646], ["C", "2i", 0.1467, 0.144, 0.0187], ["C", "2i", 0.1876, -0.0045, 0.0597], ["C", "2i", 0.3008, 0.3009, 0.0432], ["C", "2i", 0.2953, 0.998, 0.4908], ["C", "2i", 0.324, 0.4463, 0.4243], ["C", "2i", 0.3342, 0.5799, 0.5217], ["C", "2i", 0.3262, 0.1899, 0.6911], ["C", "2i", 0.3784, 0.9151, 0.3961], ["C", "2i", 0.416, 0.0848, 0.5951], ["C", "2i", 0.4885, 0.3656, 0.4019], ["O", "2i", 0.1429, 0.1718, 0.6907], ["O", "2i", 0.2643, 0.4319, 1.0012], ["O", "2i", 0.4614, 0.2976, 0.1084], ["O", "2i", 0.4536, 0.301, 0.7674]], "relaxed_in": "r²SCAN+rVV10", "starting_structure": "a measured one from the Crystallography Open Database"}, "ground_state": {"method": "r²SCAN+rVV10", "program": "our DFT code", "energy_above_hull_meV_per_atom": 201, "magnetic_order": "none"}, "notes_on_the_results": {"notes": ["What a shell has below the lowest energy that is counted, as in the 2s bands of N, O and F, is left out, so its count can be short. That limit may run through a band here, so the marks and centres of N 2p may depend on it.", "The remaining notes are on the crystal's structure and ground state.", "Its volume ends 5% smaller than in the measured structure from which it began."]}, "run_times": {"this_property": ["Our DFT code, r²SCAN+rVV10 single point with density of states (60 atoms, 48 k-points, 315-point k-mesh for the density of states): 2.6 min on 16 vCPUs (AMD EPYC)."]}}